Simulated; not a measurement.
{"reaction": "[Co(H₂O)₆]²⁺ + C₄H₄O₄²⁻ ⇌ [Co(C₄H₄O₄)(H₂O)₅] + H₂O", "what": "Binding of C₄H₄O₄²⁻, to give Co(II) with 1 × succinate, at a net charge of 0", "ligand": {"name": "succinate", "as_a_neutral_molecule": "C₄H₆O₄", "SMILES_without_its_movable_protons,_and_with_its_donors_numbered": "[O-:1]C(=[O:2])CCC([O-:3])=[O:4]"}, "about": "An equilibrium in water at 25 °C and infinite dilution, of the sort that decides what wet etches, cleans and polishes dissolve and keep in solution. A complex here has one central atom, and is given in its lowest form found, with whatever number of bound waters that has. Ions and ligands are crossed to fill series, so many of these species would really precipitate, polymerise or react further, or form too slowly to be seen, and none of that is considered.", "series": ["Binding of C₄H₄O₄²⁻, to give M(II) with 1 × succinate, at a net charge of 0", "Binding of L, with a charge of −2, to give Co(II) with 1 × L, at a net charge of 0", "Binding of C₄H₄O₄²⁻, to give Co(II) with n × succinate, at a net charge of +2 − 2n"], "method": {"solvent": "There are two models of the water, both inside a continuum. The fuller one gives each solute 12 explicit outer waters, beyond any that are bound to its centre. The other has no outer waters. The continuum has no hydrogen bonds, and hydrates small or highly charged ions too weakly, so without outer waters a reaction that neutralises charge is often too favourable by many powers of ten.", "structures": "The learned potential OrbMol-v2, with a cheap continuum and corrections from DFT, searched the number of bound waters, the donors, the protons' places, the shape and the conformation. The lowest forms were then relaxed in B3LYP-D4 by PySCF, in C-PCM water with SMD's radii, with def2-SVP on H to F, def2-TZVP on heavier atoms (less the main groups' f functions), and diffuse functions on N, chalcogens and halogens. They were ranked by their free energy in ωB97M-V, the main method, less 8 kJ/mol for each bound water, which is our estimate of its gain from outer waters. The lowest was given outer waters, as were any close second and any likely form with one or two more bound waters, which may last only among outer ones. The lowest of those was then taken, by that method and the potential's vibrations, or by DFT's own where those were in doubt. It's used in every method. The model with no outer waters uses the form from which that cluster was begun, which needn't be its own lowest. Except under its clusters, a species is described below as it is with no outer waters.", "outer_waters": "The learned potential searched about 250 arrangements of the outer waters on that form, and B3LYP-D4 relaxed the whole of the likeliest cluster in which the solute keeps its protons and ligands. Its vibrations are from one-sided differences of DFT's forces, less the potential's estimate of their anharmonic error. A solute X has the chemical potential of X(H₂O)₁₂, less that of (H₂O)₁₂ at a twelfth of the liquid's concentration. One minimum so stands for the liquid's many arrangements. Bound waters may come off as it relaxes, which leaves more than 12 outer ones, and those further ones are subtracted at water's own chemical potential. The solute's conformation isn't searched again among the waters, so it may keep an inner hydrogen bond that they would really open. A free ligand, or an ion with only water's ligands, usually has the mean of two or three independent searches. Any CCSD(T) value with outer waters is ωB97M-V's, plus what CCSD(T) changes in the reaction without them, in which each proton is for this counted as H₃O⁺ less H₂O. There is none if a species has another form among the waters.", "free_energies": "All methods share the terms for nuclear motion: a rigid rotor with B3LYP-D4's unscaled harmonic vibrations, from differences of its forces, with Grimme's free-rotor entropy for modes under about 100 cm⁻¹. Small imaginary wavenumbers, which waters' nearly free turns often give, count as real. The terms include the spin's multiplicity and the symmetry number, which for a complex and its clusters is that of its donors on the nearest ideal polyhedron, halved if it's chiral and its ligand isn't. A linear complex has the whole molecule's, if that is larger. Other forms, conformers and orbital degeneracy aren't counted. Solutes are at 1 mol/L, and water is the pure liquid.", "energies": "Final energies are single points by PySCF, in the def2-TZVPD basis with density fitting, in SMD's continuum of water at 25 °C, with SMD18's radii for Br and I and at least 2 Å for each metal. Elements past Kr have def2's scalar-relativistic core potentials, and there is no other relativity, no spin–orbit coupling and no counterpoise correction. The second continuum is C-PCM, with 1.2 times the van der Waals radii (1.32 Å for H, and at least 2.4 Å for metals) and no surface tensions. The values in a vacuum are on the same structures. There most ions with two or more negative charges don't bind their last electrons, which only the basis holds in. Open shells are unrestricted. Several fillings of the centre's open shell were tried where its levels lie close.", "water": "With outer waters, a water molecule's chemical potential is the step from (H₂O)₁₂ to (H₂O)₁₃, by the means of about 16 searches of each. Without them, it's that of one molecule in the continuum, at 55.34 mol/L.", "properties": "Charges, spins and Wiberg's bond orders are of ωB97M-V's orbitals in SMD, in intrinsic atomic orbitals that are built on the free atoms' Hartree–Fock orbitals. The frontier levels are that calculation's too, where the lowest empty one is often a diffuse state, and the dipole is about the centre of mass.", "tests": "Of 464 species that were searched again with twice the starts, 13 came out over 14 kJ/mol lower with outer waters, which is 2.5 powers of ten in a constant, and 13 as much higher. The largest fall was 25 kJ/mol. Of 925 searches of outer waters on ions that had several, 1 ended over 25 kJ/mol above their middle one, or the lower of two. Such a stray is left out, but wouldn't be noticed in a complex with a ligand, which nearly always has only one. In 189 reactions with no outer waters, ωB97M-V/def2-QZVPPD was 2.9 kJ/mol from the main method on average (4.2% of their free energies' mean size). In 189 reactions with no outer waters, ωB97M-V by Psi4 was 0.9 kJ/mol from the main method on average (1.3% of their free energies' mean size).", "runs": "The runs below include those on rival forms, whose warnings needn't apply to the forms that are used."}, "results": [{"model": "with 12 outer waters", "equation": "[Co(H₂O)₆]²⁺ + C₄H₄O₄²⁻ ⇌ [Co(C₄H₄O₄)(H₂O)₅] + H₂O", "known_error": "Against 553 binding constants that were measured, or follow from measured constants, ωB97M-V's values with 12 outer waters were 2.5 powers of ten off on average (50% of their mean size), with a mean error of +1.8. The other methods' average misses were: PBE0-D3(BJ) 3.3, r²SCAN-D4 2.9, CCSD(T) 2.5 (on 131). Between like-charged cases that differ only in the ion or the ligand, the 2741 changes were off by 67% of their measured mean size, and 92% of the 1754 of a power of ten or more had the right sign. Within one oxidation state, the 2708 changes were off by 67% of their measured mean size, and 92% of the 1736 of a power of ten or more had the right sign. The check of ωB97M-V, whose marks were 2 powers of ten, 50% and 85%, was missed. For the 172 with a ligand that we class, like this one, as binding by two donors, the mean error was +2.3, with a standard deviation of 1.8. For the 77 with this case's charges, the mean error was +2.1, with a standard deviation of 2.1. For the 52 with this ion, the mean error was +2.8, with a standard deviation of 2.4. For the 3 with this ligand, the mean error was +3.5.", "scatter": "Independent searches of one solute's outer waters scatter by about 6 kJ/mol, which here is a standard deviation of about 1.3 in the value.", "log₁₀ K of binding": {"ωB97M-V": 6.5, "PBE0-D3(BJ)": 7.5, "r²SCAN-D4": 6.8}, "agreement": "The 3 methods agree in sign, and span 1.0, or 15% of ωB97M-V's value. They share the structures and the model of the water, whose errors aren't in that spread."}, {"model": "with no outer waters", "equation": "[Co(H₂O)₆]²⁺ + C₄H₄O₄²⁻ ⇌ [Co(C₄H₄O₄)(H₂O)₅] + H₂O", "known_error": "Against 553 binding constants that were measured, or follow from measured constants, ωB97M-V's values with no outer waters were 9.3 powers of ten off on average (185% of their mean size), with a mean error of +9.3. The other methods' average misses were: PBE0-D3(BJ) 10.0, r²SCAN-D4 10.1, LC-ωPBE-D3(BJ) 10.4, CCSD(T) 9.1 (on 188). Between like-charged cases that differ only in the ion or the ligand, the 2741 changes were off by 121% of their measured mean size, and 93% of the 1754 of a power of ten or more had the right sign. Within one oxidation state, the 2708 changes were off by 120% of their measured mean size, and 93% of the 1736 of a power of ten or more had the right sign. The check of ωB97M-V, whose marks were 2 powers of ten, 50% and 85%, was missed. For the 172 with a ligand that we class, like this one, as binding by two donors, the mean error was +9.8, with a standard deviation of 4.6. For the 77 with this case's charges, the mean error was +10.2, with a standard deviation of 3.4. For the 52 with this ion, the mean error was +7.8, with a standard deviation of 5.1. For the 3 with this ligand, the mean error was +10.1.", "log₁₀ K of binding": {"ωB97M-V": 13.0, "PBE0-D3(BJ)": 13.5, "r²SCAN-D4": 14.4, "LC-ωPBE-D3(BJ)": 12.5}, "agreement": "The 4 methods agree in sign, and span 1.9, or 15% of ωB97M-V's value. They share the structures and the model of the water, whose errors aren't in that spread.", "in_another_continuum": {"ωB97M-V in C-PCM": 21.4}}], "free_energy's_parts_kJ_per_mol": {"ωB97M-V energy in a vacuum": -1679.8, "ωB97M-V SMD solvation": 1572.9, "B3LYP-D4 nuclear motion, with spin and symmetry": 32.9, "total with no outer waters": -74.0, "ωB97M-V change to the model with outer waters": 37.0, "total with 12 outer waters": -37.0}, "species": [{"species": "[Co(H₂O)₆]²⁺", "spin": "quartet", "spins_tried": ["quartet"], "ωB97M-V_⟨S²⟩": 3.754, "coordination_number": 6, "shape": "octahedral", "bonds_to_the_centre": [{"donor": "H₂O", "B3LYP-D4_lengths_Å": [2.112, 2.113, 2.113, 2.126, 2.126, 2.126], "ωB97M-V_bond_orders": [0.16, 0.16, 0.16, 0.16, 0.16, 0.16]}], "ωB97M-V_charges_e": {"Co": 1.44, "H₂O, on average": 0.09}, "ωB97M-V_spin_on_the_centre": 2.8, "most_positive_proton": {"on": "O", "ωB97M-V_charge_e": 0.436, "B3LYP-D4_bond_length_Å": 0.971}, "ωB97M-V_levels_eV": {"highest filled": -10.672, "lowest empty": 0.311}, "ωB97M-V_dipole_D": 8.37, "ωB97M-V_SMD_solvation_energy_kJ_per_mol": -928.8, "B3LYP-D4_zero_point_energy_kJ_per_mol": 384.8, "B3LYP-D4_symmetric_stretch_of_the_bonds_to_the_centre_cm⁻¹": 346, "symmetry_number": 24, "searched": {"relaxations by the learned potential": 396, "constitutions ranked by DFT": 13, "forms that DFT began to relax": 12}, "other_forms": [{"form": "[Co(H₂O)₅]²⁺", "spin": "quartet", "shape": "trigonal bipyramidal", "donors": {"H₂O": 5}, "free_energy_above_it_with_no_outer_waters_kJ_per_mol": {"ωB97M-V": 27.5, "PBE0-D3(BJ)": 23.6, "r²SCAN-D4": 29.8, "LC-ωPBE-D3(BJ)": 21.7}}], "its_clusters_with_outer_waters": [{"hydrogen_bonds_given_to_the_outer_waters": 12, "hydrogen_bonds_taken_from_them": 6, "ωB97M-V_charge_on_them_e": 0.52, "B3LYP-D4_bonds_to_the_centre_Å": {"H₂O": [2.138, 2.142, 2.143, 2.153, 2.156, 2.156]}, "ωB97M-V_chemical_potential_less_that_with_no_outer_waters_kJ_per_mol": -12.3}, {"hydrogen_bonds_given_to_the_outer_waters": 12, "hydrogen_bonds_taken_from_them": 3, "ωB97M-V_charge_on_them_e": 0.63, "B3LYP-D4_bonds_to_the_centre_Å": {"H₂O": [2.072, 2.134, 2.137, 2.148, 2.15, 2.172]}, "ωB97M-V_chemical_potential_less_that_with_no_outer_waters_kJ_per_mol": -23.4}, {"hydrogen_bonds_given_to_the_outer_waters": 12, "hydrogen_bonds_taken_from_them": 4, "ωB97M-V_charge_on_them_e": 0.59, "B3LYP-D4_bonds_to_the_centre_Å": {"H₂O": [2.073, 2.13, 2.151, 2.156, 2.162, 2.167]}, "ωB97M-V_chemical_potential_less_that_with_no_outer_waters_kJ_per_mol": -14.9}]}, {"species": "C₄H₄O₄²⁻", "spin": "singlet", "ωB97M-V_most_negative_donor's_charge_e": -0.8, "ωB97M-V_levels_eV": {"highest filled": -9.354, "lowest empty": 1.169}, "ωB97M-V_dipole_D": 8.32, "ωB97M-V_SMD_solvation_energy_kJ_per_mol": -891.3, "B3LYP-D4_zero_point_energy_kJ_per_mol": 209.6, "symmetry_number": 2, "searched": {"relaxations by the learned potential": 176, "constitutions ranked by DFT": 1, "forms that DFT began to relax": 3}, "its_clusters_with_outer_waters": [{"hydrogen_bonds_given_to_the_outer_waters": 0, "hydrogen_bonds_taken_from_them": 10, "ωB97M-V_charge_on_them_e": -0.64, "ωB97M-V_chemical_potential_less_that_with_no_outer_waters_kJ_per_mol": -41.9}, {"hydrogen_bonds_given_to_the_outer_waters": 0, "hydrogen_bonds_taken_from_them": 11, "ωB97M-V_charge_on_them_e": -0.68, "ωB97M-V_chemical_potential_less_that_with_no_outer_waters_kJ_per_mol": -43.7}, {"hydrogen_bonds_given_to_the_outer_waters": 0, "hydrogen_bonds_taken_from_them": 8, "ωB97M-V_charge_on_them_e": -0.6, "ωB97M-V_chemical_potential_less_that_with_no_outer_waters_kJ_per_mol": -40.7}]}, {"species": "[Co(C₄H₄O₄)(H₂O)₅]", "spin": "quartet", "spins_tried": ["quartet"], "ωB97M-V_⟨S²⟩": 3.754, "coordination_number": 6, "shape": "octahedral", "opposite_each_other": ["H₂O and H₂O", "H₂O and H₂O", "H₂O and carboxyl O of C₄H₄O₄"], "bonds_to_the_centre": [{"donor": "carboxyl O of C₄H₄O₄", "B3LYP-D4_lengths_Å": [2.056], "ωB97M-V_bond_orders": [0.2]}, {"donor": "H₂O", "B3LYP-D4_lengths_Å": [2.123, 2.136, 2.141, 2.15, 2.15], "ωB97M-V_bond_orders": [0.17, 0.16, 0.15, 0.15, 0.15]}], "ωB97M-V_charges_e": {"Co": 1.42, "C₄H₄O₄": -1.6, "H₂O, on average": 0.03}, "ωB97M-V_spin_on_the_centre": 2.8, "most_positive_proton": {"on": "O", "ωB97M-V_charge_e": 0.433, "B3LYP-D4_bond_length_Å": 0.971}, "ωB97M-V_levels_eV": {"highest filled": -9.806, "lowest empty": 0.603}, "ωB97M-V_dipole_D": 14.86, "ωB97M-V_SMD_solvation_energy_kJ_per_mol": -216.5, "B3LYP-D4_zero_point_energy_kJ_per_mol": 540.9, "symmetry_number": 4, "searched": {"relaxations by the learned potential": 220, "constitutions ranked by DFT": 32, "forms that DFT began to relax": 7}, "other_forms": [{"form": "[Co(C₄H₄O₄)(H₂O)₄]", "spin": "quartet", "shape": "octahedral", "donors": {"carboxyl O of C₄H₄O₄": 2, "H₂O": 4}, "free_energy_above_it_with_no_outer_waters_kJ_per_mol": {"ωB97M-V": 7.2, "PBE0-D3(BJ)": 10.8, "r²SCAN-D4": 9.9, "LC-ωPBE-D3(BJ)": 6.8}}], "B3LYP-D4_harmonic_wavenumbers_cm⁻¹": "43i 40 63 67 75 90 109 117 121 130 136 140 146 172 197 214 231 232 252 258 278 308 317 329 339 362 376 389 414 417 441 533 546 552 556 574 586 591 622 678 712 840 854 873 889 954 984 1008 1053 1177 1219 1310 1339 1389 1415 1439 1441 1529 1555 1578 1578 1597 1597 1609 3047 3056 3106 3116 3121 3173 3262 3752 3753 3800 3804 3804 3826 3828", "B3LYP-D4_atoms_Å": "Co 0.000 0.000 0.000; O 2.184 3.160 -0.113; C 3.061 2.284 0.155; O 3.229 1.791 1.309; C 3.948 1.787 -0.986; C 3.182 1.617 -2.300; C 1.880 0.843 -2.153; O 1.733 0.138 -1.098; O 1.008 0.934 -3.055; H 4.422 0.845 -0.677; H 4.757 2.523 -1.131; H 3.807 1.081 -3.035; H 2.939 2.588 -2.756; O -1.835 -0.245 1.076; O -0.257 2.107 0.058; O 1.184 0.085 1.777; O -1.106 -0.103 -1.841; O 0.151 -2.139 0.153; H -2.233 0.586 1.383; H -1.776 -0.808 1.865; H -0.778 2.455 -0.682; H 0.623 2.578 0.018; H 1.924 0.745 1.693; H 0.684 0.347 2.565; H -1.882 0.477 -1.882; H -0.425 0.294 -2.460; H -0.240 -2.621 -0.593; H 1.065 -2.460 0.213", "its_clusters_with_outer_waters": [{"hydrogen_bonds_given_to_the_outer_waters": 7, "hydrogen_bonds_taken_from_them": 8, "ωB97M-V_charge_on_them_e": -0.04, "B3LYP-D4_bonds_to_the_centre_Å": {"carboxyl O of C₄H₄O₄": [2.079], "H₂O": [2.12, 2.134, 2.138, 2.149, 2.182]}, "ωB97M-V_chemical_potential_less_that_with_no_outer_waters_kJ_per_mol": -31.0}], "the_first_cluster's_B3LYP-D4_atoms_Å": "Co 0.000 0.000 0.000; O 2.580 2.968 -0.343; C 3.344 2.022 0.025; O 3.430 1.636 1.229; C 4.196 1.327 -1.026; C 3.451 1.053 -2.333; C 2.094 0.398 -2.140; O 1.824 -0.078 -0.995; O 1.291 0.364 -3.117; H 4.597 0.399 -0.599; H 5.056 1.985 -1.233; H 4.053 0.390 -2.976; H 3.296 1.973 -2.913; O -1.905 0.085 0.958; O -0.069 2.132 -0.260; O 1.076 0.198 1.815; O -1.011 -0.202 -1.923; O 0.042 -2.102 0.390; H -2.043 0.970 1.362; H -1.924 -0.570 1.696; H -0.642 2.376 -1.027; H 0.828 2.513 -0.390; H 1.904 0.698 1.656; H 0.624 0.695 2.546; H -1.569 0.599 -2.055; H -0.221 -0.052 -2.519; H -0.394 -2.591 -0.350; H 0.982 -2.421 0.467; O -1.465 3.349 -4.585; H -1.871 2.849 -5.308; H -0.493 3.125 -4.623; O 4.275 -0.932 1.764; H 4.023 0.006 1.574; H 4.280 -0.998 2.731; O -1.362 -2.933 -1.802; H -2.263 -3.223 -1.593; H -1.433 -1.965 -1.970; O 1.159 2.750 -4.527; H 1.556 3.371 -3.869; H 1.229 1.867 -4.094; O -1.716 2.707 1.850; H -2.320 3.456 1.743; H -1.087 2.741 1.092; O 2.361 3.226 3.257; H 2.015 3.968 2.715; H 2.766 2.641 2.574; O 1.501 4.958 1.218; H 1.881 4.239 0.656; H 0.542 4.873 1.109; O 2.293 4.417 -2.624; H 2.443 3.859 -1.819; H 1.712 5.132 -2.326; O -1.997 2.347 -2.148; H -2.836 2.698 -1.816; H -1.871 2.731 -3.058; O 0.063 1.777 3.774; H -0.627 2.220 3.234; H 0.862 2.352 3.679; O -1.559 -2.060 2.638; H -0.895 -2.239 1.932; H -1.037 -1.855 3.428; O 2.605 -2.866 0.729; H 3.179 -2.138 1.080; H 3.027 -3.138 -0.099"}], "run_times": ["a search by a learned potential (OrbMol-v2, with a cheap continuum), with single points by B3LYP-D4 in C-PCM water in PySCF, 4 runs (3 to 22 atoms): 18 to 286 s each on 8 vCPUs (AMD EPYC).", "relaxation of the likeliest forms by B3LYP-D4 in C-PCM water, in PySCF, 2 runs (22 atoms): 819 to 1,046 s each on 8 vCPUs (AMD EPYC, Intel Xeon).", "a search by a learned potential (OrbMol-v2, with a cheap continuum), with single points and forces by B3LYP-D4 in C-PCM water in PySCF (22 atoms): 264 s on 8 vCPUs (AMD EPYC).", "relaxation of the likeliest forms by B3LYP-D4 in C-PCM water, in PySCF, 2 runs (3 to 12 atoms): 17 to 123 s each on 4 vCPUs (AMD EPYC).", "vibrations by B3LYP-D4 in C-PCM water, in PySCF, 2 runs (3 to 12 atoms): 5 to 228 s each on 4 vCPUs (AMD EPYC, Intel Xeon).", "def2-TZVPD single points in PySCF, in four functionals in SMD water, and in ωB97M-V also in C-PCM and a vacuum, 7 runs (3 to 19 atoms): 11 to 529 s each on 4 vCPUs (AMD EPYC).", "vibrations by B3LYP-D4 in C-PCM water, in PySCF, 3 runs (16 to 25 atoms): 251 to 1,651 s each on 16 vCPUs (AMD EPYC, Intel Xeon).", "a search of outer waters by a learned potential (OrbMol-v2, with a cheap continuum), 7 runs (48 to 64 atoms): 894 to 1,824 s each on 32 vCPUs (AMD EPYC, Intel Xeon).", "relaxation with outer waters by B3LYP-D4 in C-PCM water, in PySCF, 6 runs (48 to 55 atoms): 510 to 1,806 s each on 16 vCPUs (AMD EPYC, Intel Xeon).", "vibrations with outer waters by B3LYP-D4 in C-PCM water, in PySCF, 21 runs (48 to 64 atoms): 997 to 3,569 s each on 32 vCPUs (AMD EPYC, Intel Xeon).", "def2-TZVPD single points in PySCF, in three functionals in SMD water, 6 runs (48 to 55 atoms): 752 to 1,709 s each on 16 vCPUs (AMD EPYC).", "a search by a learned potential (OrbMol-v2, with a cheap continuum), with single points and forces by B3LYP-D4 in C-PCM water in PySCF (28 atoms): 3,801 s on 16 vCPUs (AMD EPYC).", "relaxation of the likeliest forms by B3LYP-D4 in C-PCM water, in PySCF (28 atoms): 2,155 s on 16 vCPUs (AMD EPYC).", "def2-TZVPD single points in PySCF, in four functionals in SMD water, and in ωB97M-V also in C-PCM and a vacuum, 4 runs (25 to 28 atoms): 881 to 1,229 s each on 8 vCPUs (AMD EPYC, Intel Xeon).", "vibrations by B3LYP-D4 in C-PCM water, in PySCF (28 atoms): 1,027 s on 32 vCPUs (Intel Xeon).", "relaxation with outer waters by B3LYP-D4 in C-PCM water, in PySCF (64 atoms): 1,974 s on 32 vCPUs (AMD EPYC).", "def2-TZVPD single points in PySCF, in three functionals in SMD water (64 atoms): 1,981 s on 32 vCPUs (Intel Xeon)."]}